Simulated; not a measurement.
{"formula": "In3GaF6", "space_group": "Fmmm", "property": "orbital make-up of the electronic states", "method": {"name": "r²SCAN, with Löwdin's projections of the states", "program": "our DFT code", "known_error": "In our tests on 61 crystals, our DFT code and VASP agreed within 0.05 eV on a centre and 1 point on a share nine times in ten, but another choice of orbitals often changes a share by 10 to 60% of itself, and typically moves a centre by 0.1 eV, or by 0.3 for an early metal's d and 0.7 for a metal's p."}, "notes": ["Our DFT code projects the states on free atoms' orbitals, made orthogonal by Löwdin's method, and our own script averages over energy, so counts and shares are approximate.", "A shell's centre is the mean energy of the middle 80% of its filled states, over all its element's atoms, and its marks are the means around their 10% and 90% points. Its count includes its share of the bonds, so a formally empty shell has one too.", "What a shell has below the lowest energy that is counted, as in the 2s bands of N, O and F, is left out, so its count can be short.", "Energies are from the valence-band top, and states are counted down to −12 eV, or −17 for In 5s and Ga 4s. A shell may have gaps between its marks, so its centre is a mean and needn't be a level. Weight in a distant band can pull a mark far out, and the centre too.", "The shares of the highest filled and the lowest empty state are means over any states that are degenerate with them. Those within 0.3 eV can differ, since a flatter band nearby can outweigh that state.", "The rest of the states lies in shells that aren't named, such as most elements' outer s, or in no orbital, as between the atoms.", "These states are calculated without spin–orbit coupling, which would split In 5p.", "The remaining notes are on the crystal's structure and ground state.", "The gap of a halide in r²SCAN is typically 25 to 35% too narrow, by our tests."], "values": {"filled_shells": {"In 5s": {"electrons_per_atom": 1.7, "centre_eV": -2.02, "lower_mark_eV": -5.6, "upper_mark_eV": -0.3}, "In 5p": {"electrons_per_atom": 0.5, "centre_eV": -3.88, "lower_mark_eV": -5.7, "upper_mark_eV": -0.8}, "Ga 4s": {"electrons_per_atom": 0.4, "centre_eV": -7.58, "lower_mark_eV": -7.7, "upper_mark_eV": -6.6}, "Ga 4p": {"electrons_per_atom": 0.6, "centre_eV": -5.6, "lower_mark_eV": -6.0, "upper_mark_eV": -3.5}, "F 2p": {"electrons_per_atom": 5.6, "centre_eV": -4.36, "lower_mark_eV": -6.1, "upper_mark_eV": -3.0}}, "shares_within_0.3_eV_of_the_valence_band_top_percent": {"In 5s": 73, "F 2p": 22, "In 5p": 3, "the rest": 1}, "shares_within_0.3_eV_of_the_conduction_band_bottom_percent": {"In 5p": 86, "F 2p": 6, "In 5s": 4, "the rest": 3}, "shares_of_the_highest_filled_state_percent": {"In 5s": 76, "F 2p": 24}, "shares_of_the_lowest_empty_state_percent": {"In 5p": 91, "F 2p": 3, "the rest": 5}}, "structure": {"cell": {"a": 7.45, "b": 8.954, "c": 10.651}, "sites": [["In", "4a", 0, 0, 0], ["In", "8f", 0.25, 0.25, 0.25], ["Ga", "4b", 0, 0, 0.5], ["F", "8h", 0, 0.2887, 0], ["F", "16n", 0.1813, 0, 0.3739]], "relaxed_in": "r²SCAN", "starting_structure": "a calculated one from the Alexandria database"}, "ground_state": {"method": "r²SCAN", "program": "our DFT code", "energy_above_hull_meV_per_atom": 96, "magnetic_order": "none"}, "run_times": {"this_property": ["Our DFT code, r²SCAN single point with density of states (10 atoms, 5×5×5 k-mesh, 11×11×11 k-mesh for the density of states): 18 s on 16 vCPUs (AMD EPYC)."]}}